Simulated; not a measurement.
{"formula": "Ag2TiF6", "space_group": "P4_2/mnm", "property": "band gap under pressure", "method": {"name": "r²SCAN, from cells of slightly less and more volume with the shape and atoms relaxed, at 0 K", "program": "dft", "known_error": "In our tests of r²SCAN on nine mostly stiff crystals without moments, the gap's dE/d ln V was on average 1.0 eV from the measured one and its dE/dP 7 meV per GPa, though a soft crystal's error per GPa can be many times that."}, "notes": ["The remaining notes are on the crystal's structure and ground state.", "r²SCAN puts Cu's and Ag's filled d levels too high, so such a compound's gap is typically 1 to 2 eV too narrow, and can close."], "caution": "Some of these results are doubtful; see the notes after them.", "structure": {"cell": {"a": 5.188, "c": 10.321}, "sites": [["Ag", "4e", 0, 0, 0.3406], ["Ti", "2a", 0, 0, 0], ["F", "4f", 0.2548, 0.2548, 0], ["F", "8j", 0.3226, 0.3226, 0.3683]], "relaxed_in": "r²SCAN", "starting_structure": "a calculated one from the Alexandria database"}, "values": {"gap_slope_with_pressure_meV_per_GPa": -79.5, "gap_slope_with_log_volume_eV": 4.03, "least_direct_gap_slope_with_log_volume_eV": 4.03, "hydrostatic_bulk_modulus_GPa": 50.8}, "ground_state": {"method": "r²SCAN", "program": "dft", "energy_above_hull_meV_per_atom": 11, "band_gap_eV": 2.61, "magnetic_order": "none"}, "notes_on_the_results": {"notes": ["With 2% less and more volume (steps of 0.02 in ln V), and the shape and atoms relaxed, the pressure changes by +1.07 and −0.96 GPa, which is a bulk modulus of 50.8 GPa. Each 1% of volume changes a by 0.50% and c by 0.01%.", "The r²SCAN gap changes by −79 meV when squeezed and by +83 meV when stretched, so dE/d ln V is 4.03 eV and dE/dP is −79.5 meV per GPa.", "The gap stays direct, so the least direct gap has nearly the same slope.", "Its elastic constants didn't settle whether the structure is mechanically stable, and these results are for it with its symmetry kept.", "The remaining notes are on the crystal's structure and ground state.", "The crystal lies 11 meV per atom above another structure of this formula, one built by analogy with a form of Li₂HfF₆, in space group P-31m."]}, "run_times": {"this_property": ["r²SCAN relaxation in a fixed cell, 5 runs (18 atoms, 150 k-points): from 8 s (1 step) to 28 s (4 steps) on 16 vCPUs (AMD EPYC), summing to 71 s.", "r²SCAN single point with band energies, 3 runs (18 atoms, bands at 15 k-points): from 11 s to 13 s (both of those: 36 k-points) on 4 vCPUs (AMD EPYC), summing to 36 s.", "Together these used 21 vCPU-minutes."]}}